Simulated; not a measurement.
{"material": "amorphous Sb₄₃Ge₂₅Te₃₂", "family": "infrared chalcogenide glasses", "design": {"base": "Sb", "second": "Ge", "second_percent": 25, "third": "Te", "third_percent": 32, "fourth": null, "fourth_percent": 0}, "nominal_atomic_percent": {"Ge": 25.0, "Sb": 43.0, "Te": 32.0}, "method": "One cell of this glass, which learned potentials quenched from the melt and DFT then relaxed. One cell's values scatter about the glass's. The melts were cooled under a load, which was chosen to bring six trial glasses near their measured densities. So fast a quench leaves more disorder than a real glass has, and the composition may really crystallise or unmix. VASP then calculated the cells in r²SCAN+rVV10 at one k-point, without spin. A cell counts as relaxed if no force is over 0.15 eV/Å. A learned potential proposes how the ions follow a strain or a field, and directions in which it slides are pinned. That can leave one cell's modulus a fifth too high. The moduli are Voigt's averages, an upper bound. Neighbours are counted within 0.4 Å of the sum of their covalent radii but not across four-membered rings, and their means are over the atoms. The mean bond length averages each kind of bond's median. The formation energy is from the elements' crystals and molecules, whose runs had their own cutoff and k-meshes, with no correction. The electrons' responses are plain r²SCAN's. The spectrum is of independent electrons on a finer mesh, with the empty bands raised by HSE06's shift. Tauc's line is fitted where α is 100,000 to 400,000 per cm. The index is at 1550 nm, from that spectrum alone. The index leaves out the defects' absorption, below the Tauc gap or under 0.25 eV in r²SCAN. A nearly gapless cell's index can be a fifth from the others'.", "check_against_measurements": {"summary": "Against measurements on chalcogenide films and glasses, this method's mean error, and its root-mean-square error in a change, were: density 3% low and 4% (32 cases, and 1 with no value); Young's modulus 14% low and 20% (32 cases); index 7% high and 11% (18 cases); dielectric constant κ 4% high and 24% (8 cases, and 2 with no value); Tauc gap 22% low and 29% (27 cases). Over amorphous materials of all sorts, they were 1% high and 2% for 50 bond lengths, and 1% high and 13% for 53 coordination numbers. Between like materials the Tauc gap did no better than predicting no change. There were too few cases to judge dielectric constant κ. No formation energy or thermal conductivity was compared.", "properties": {"density": {"bar": "met", "least_change_taken_as_resolved": "10%"}, "Young's modulus": {"bar": "missed, with an error in a change of 20%, against a bar of 13% and 44% for predicting no change", "least_change_taken_as_resolved": "22%"}, "refractive index": {"bar": "missed, with an error in a change of 11%, against a bar of 3.5% and 22% for predicting no change", "least_change_taken_as_resolved": "13%"}, "mean bond length": {"bar": "missed, with an error in a change of 2.7% among films, against a bar of 2% and 22% for predicting no change", "least_change_taken_as_resolved": "4%"}, "mean coordination number": {"bar": "missed, with an error in a change of 13% (15% among films), against a bar of 10% and 69% for predicting no change", "least_change_taken_as_resolved": "17%"}}, "failed": {"Tauc gap, between like materials": "an error in a change of 29%, against a bar of 9% and 24% for predicting no change"}}, "atoms_in_the_cell": {"Ge": 25, "Sb": 42, "Te": 32}, "density_g_per_cm3": 5.857, "youngs_modulus_gpa": 29.8, "mean_coordination": 3.03, "mean_bond_length_angstrom": 2.774, "formation_energy_ev_per_atom": 0.083, "bulk_modulus_gpa": 23.693, "shear_modulus_gpa": 11.547, "failures": [], "structure_from_the_learned_potential": {"cubic_cell_side_angstrom": 14.529, "positions_angstrom": {"Ge": [[10.573, 12.553, 6.705], [3.076, 7.43, 10.23], [6.265, 3.839, 13.163], [0.274, 12.523, 1.764], [8.264, 3.597, 0.017], [11.336, 6.806, 8.129], [6.423, 3.202, 9.098], [11.583, 2.59, 9.638], [6.358, 2.206, 11.319], [0.936, 6.975, 6.869], [7.248, 6.571, 8.05], [2.517, 6.066, 5.097], [10.458, 4.536, 8.498], [5.616, 12.624, 5.328], [3.145, 10.538, 7.228], [6.184, 14.193, 3.522], [5.152, 7.764, 8.743], [12.88, 3.416, 5.523], [10.073, 2.048, 13.778], [0.048, 2.416, 2.403], [12.817, 9.362, 14.104], [3.242, 12.134, 5.398], [0.645, 9.897, 4.751], [9.526, 4.932, 3.053], [3.968, 4.631, 6.576]], "Sb": [[0.694, 9.598, 7.369], [1.448, 14.118, 5.401], [7.196, 8.754, 3.367], [9.445, 11.93, 12.483], [4.007, 4.297, 9.249], [4.492, 1.773, 3.219], [3.857, 2.0, 6.056], [9.243, 14.023, 0.626], [4.583, 5.173, 2.091], [6.704, 1.86, 6.762], [12.262, 13.026, 0.934], [14.351, 13.992, 11.915], [3.377, 11.912, 9.451], [2.549, 1.666, 9.218], [4.418, 0.376, 11.248], [6.003, 6.351, 12.364], [5.085, 10.298, 12.429], [3.191, 5.717, 12.368], [11.515, 9.823, 3.822], [12.354, 11.653, 12.905], [2.916, 0.763, 13.724], [12.746, 7.833, 10.168], [8.208, 11.034, 1.683], [9.999, 1.314, 7.737], [1.893, 6.286, 1.862], [3.986, 3.558, 14.381], [12.193, 5.42, 0.289], [6.457, 12.865, 11.874], [2.806, 7.911, 14.186], [4.553, 8.558, 6.278], [13.814, 8.098, 3.365], [9.232, 8.368, 7.365], [6.449, 14.408, 14.305], [8.787, 0.426, 3.358], [8.952, 13.101, 8.761], [6.894, 10.287, 5.777], [12.427, 14.475, 6.931], [9.771, 10.294, 10.104], [8.226, 4.97, 9.896], [9.64, 7.693, 4.518], [12.609, 10.94, 9.801], [5.566, 7.423, 0.502]], "Te": [[10.198, 7.763, 11.405], [12.978, 6.43, 6.019], [6.489, 5.158, 5.929], [9.081, 6.026, 0.5], [9.335, 12.226, 4.429], [10.023, 3.69, 6.011], [1.791, 12.568, 13.354], [5.516, 12.432, 1.646], [7.485, 3.104, 2.487], [13.191, 0.821, 14.207], [0.279, 9.859, 1.196], [10.697, 9.059, 1.161], [6.261, 9.903, 9.861], [12.488, 0.85, 4.26], [0.972, 6.048, 9.301], [11.617, 3.375, 2.187], [14.005, 7.421, 12.847], [1.025, 13.282, 8.652], [6.045, 13.678, 7.685], [11.883, 10.302, 6.994], [11.525, 13.699, 10.028], [13.781, 2.748, 8.065], [8.725, 1.134, 11.578], [13.947, 12.224, 4.425], [1.171, 2.142, 11.724], [0.564, 4.316, 0.328], [7.821, 9.796, 13.646], [2.897, 10.411, 3.483], [2.153, 0.251, 2.554], [1.124, 3.653, 4.639], [11.621, 3.993, 12.451], [2.144, 9.844, 10.987]]}}, "structure_relaxed_by_dft": {"cubic_cell_side_angstrom": 14.616, "positions_angstrom": {"Ge": [[10.778, 12.56, 6.687], [3.109, 7.668, 10.2], [6.285, 3.841, 13.145], [0.03, 12.797, 1.949], [8.221, 3.558, 0.04], [11.383, 6.791, 8.044], [6.511, 3.098, 9.115], [11.858, 2.737, 9.764], [6.547, 2.131, 11.376], [0.958, 6.95, 6.88], [7.302, 6.476, 8.05], [2.472, 5.994, 5.053], [10.543, 4.507, 8.461], [5.714, 12.687, 5.357], [3.237, 10.532, 7.187], [6.24, 14.276, 3.541], [5.25, 7.798, 8.726], [12.914, 3.378, 5.472], [10.144, 2.135, 13.883], [14.529, 2.595, 2.271], [12.712, 9.684, 14.339], [3.317, 12.18, 5.389], [0.701, 9.905, 4.75], [9.469, 4.909, 3.188], [3.911, 4.543, 6.635]], "Sb": [[0.783, 9.577, 7.368], [1.471, 14.119, 5.614], [7.246, 8.874, 3.394], [9.334, 11.925, 12.466], [4.135, 4.313, 9.363], [4.395, 1.715, 3.271], [3.885, 1.87, 6.119], [9.277, 14.384, 0.629], [4.555, 5.062, 2.045], [6.704, 1.788, 6.741], [12.077, 13.406, 0.907], [14.571, 14.287, 12.035], [3.5, 12.058, 9.335], [2.623, 1.785, 9.441], [4.418, 0.495, 11.478], [6.112, 6.432, 12.486], [4.889, 10.253, 12.419], [3.235, 6.19, 12.485], [11.568, 9.8, 3.933], [12.188, 11.88, 13.021], [3.209, 0.703, 14.142], [12.626, 7.325, 10.448], [8.375, 11.007, 1.701], [10.267, 1.171, 8.049], [1.91, 6.461, 1.893], [3.908, 3.647, 14.272], [12.328, 5.674, 0.156], [6.216, 12.906, 11.985], [3.01, 8.284, 14.468], [4.762, 8.637, 6.222], [13.889, 8.12, 3.351], [9.24, 8.276, 7.298], [6.118, 14.422, 14.436], [8.828, 0.516, 3.406], [9.199, 13.052, 8.8], [7.083, 10.407, 5.814], [12.612, 14.539, 6.92], [9.798, 10.09, 10.215], [8.326, 4.875, 9.896], [9.683, 7.64, 4.496], [12.675, 10.358, 9.94], [5.681, 7.371, 0.594]], "Te": [[10.031, 7.607, 11.585], [13.102, 6.419, 5.996], [6.411, 5.149, 5.924], [9.049, 5.983, 0.655], [9.675, 12.37, 4.278], [10.046, 3.401, 6.099], [1.806, 12.675, 13.392], [5.617, 12.377, 1.724], [7.382, 3.099, 2.519], [13.2, 1.034, 14.208], [0.113, 10.164, 1.304], [10.705, 8.946, 1.309], [6.324, 9.913, 9.931], [12.603, 0.876, 4.175], [1.107, 6.1, 9.357], [11.764, 3.663, 2.195], [14.105, 7.925, 13.079], [1.101, 13.368, 8.533], [6.111, 13.748, 7.753], [12.04, 10.269, 7.049], [11.833, 13.536, 9.842], [13.89, 2.833, 7.994], [8.918, 1.035, 11.71], [14.033, 12.265, 4.554], [1.182, 2.321, 11.806], [0.49, 4.554, 0.262], [7.801, 9.838, 13.748], [2.902, 10.483, 3.431], [2.014, 0.303, 2.579], [1.052, 3.7, 4.55], [11.668, 4.291, 12.381], [2.168, 10.106, 10.986]]}}, "run_times": ["melt and quench on a learned NEP in LAMMPS, and an anneal on PET-MAD-S 1.6, 6 runs (97 to 101 atoms): 701 to 969 s each on 4 vCPUs (AMD EPYC, Intel Xeon).", "r²SCAN+rVV10 relaxation in VASP, 6 runs (97 to 101 atoms): 602 to 1,014 s each on 16 vCPUs (AMD EPYC, Intel Xeon).", "r²SCAN response to a field in VASP, with no result, 2 runs: 88 to 14,762 s each on 16 vCPUs (AMD EPYC).", "r²SCAN+rVV10 elastic constants in VASP, 6 runs (97 to 101 atoms): 715 to 2,051 s each on 16 vCPUs (AMD EPYC).", "HSE06 levels in VASP, 4 runs (97 to 101 atoms): 155 to 198 s each on 16 vCPUs (AMD EPYC, Intel Xeon).", "r²SCAN optical spectrum in VASP, 4 runs (97 to 101 atoms): 402 to 899 s each on 16 vCPUs (AMD EPYC, Intel Xeon).", "r²SCAN response to a field in VASP, 2 runs (99 atoms): 4,125 to 10,019 s each on 16 vCPUs (AMD EPYC).", "r²SCAN+rVV10 force constants in VASP, 2 runs (99 atoms): 663 to 665 s each on 16 vCPUs (AMD EPYC)."]}